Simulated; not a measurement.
{"formula": "Au13Ga2", "space_group": "P-1", "property": "Bader charges", "method": {"name": "r²SCAN, with Bader's analysis of the density", "program": "our DFT code", "known_error": "In our tests on over 100 crystals, our DFT code's and VASP's mean charges of an element differed by 0.01 e in the median, and by about 0.3 e at most, in perchlorates, where our DFT code's match a calculation with all the electrons."}, "notes": ["Sites are numbered by element in the order of the structure's list, and are given only where an element's atoms differ by 0.05 e or more.", "A Bader charge is not an oxidation state: in a salt it's usually smaller, and in an alloy it also counts how the atoms share the space.", "Our own script averages the atoms' charges, and gives any maximum of the density on a bond between two like atoms of a non-metal or metalloid to those atoms.", "Electrons between the atoms, as in an electride, count as an atom's unless the density has a maximum there.", "The values leave out spin–orbit coupling."], "values": {"mean_charges_e": {"Au": -0.12, "Ga": 0.81}, "charges_of_unlike_sites_e": {"Au1": -0.04, "Au2": -0.17, "Au3": -0.03, "Au4": -0.19, "Au5": -0.19, "Au6": -0.08, "Au7": -0.14}, "mean_basin_volumes_Å3": {"Au": 18.9, "Ga": 12.0}}, "structure": {"cell": {"a": 6.786, "b": 7.083, "c": 7.16, "alpha": 64.04, "beta": 62.97, "gamma": 68.27}, "sites": [["Au", "1a", 0, 0, 0], ["Au", "2i", 0.1094, 0.1342, 0.5101], ["Au", "2i", 0.1496, 0.5718, 0.2306], ["Au", "2i", 0.1816, 0.3158, 0.0013], ["Au", "2i", 0.3493, 0.3618, 0.5508], ["Au", "2i", 0.3538, 0.8779, 0.2079], ["Au", "2i", 0.4561, 0.7963, 0.814], ["Ga", "2i", 0.2188, 0.7053, 0.6811]], "relaxed_in": "r²SCAN", "starting_structure": "a calculated one from the Alexandria database"}, "ground_state": {"method": "r²SCAN", "program": "our DFT code", "energy_above_hull_meV_per_atom": 34, "magnetic_order": "none"}, "run_times": {"this_property": ["Our DFT code, r²SCAN single point with Bader charges (15 atoms, 392 k-points): 32 s on 16 vCPUs (AMD EPYC)."]}}